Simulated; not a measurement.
{"material": "amorphous As₄₉Ge₈Se₄₃", "family": "chalcogenide glasses", "design": {"Ge": 8, "As": 49, "Sb": 0, "Si": 0, "Ga": 0, "chalcogens": {"Se": 100}}, "nominal_atomic_percent": {"As": 49, "Ge": 8, "Se": 43.0}, "method": "A learned potential (a NEP fitted to r²SCAN-D3) cooled 16 melts of about 400 atoms from 1400 K at 0.5 K/ps in LAMMPS. The melts were cooled under 0.1 GPa, which was then released. The densities and neighbours are the potential's, at 300 K, over the 16 that stayed amorphous. The mean coordination counts an atom's neighbours, which lie within 1.18 times the sum of the covalent radii. The neighbours are counted in the same way. The rest are means over small cells, which the potential quenched faster. r²SCAN-D3 in the DFT code relaxed the atoms without spin, in a cell whose volume the potential had set, and HSE06 was run on the result. A gap lies between a cell's highest filled and lowest empty levels at Γ. The gap without tail states leaves about four orbitals per hundred atoms out of each band. The formation energy is from the elements' crystals, with no correction. The quench is many orders of magnitude faster than any real melt's, and the glass has no hydrogen or pores, so a deposited film may be denser or lighter. This composition may crystallise or unmix when it is really melted. In tests r²SCAN-D3 lowered the potential's resting cells by 20 to 75 meV/atom, so the potential's structures are approximate.", "check_against_measurements": {"summary": "This method's density was compared with 44 bulk chalcogenide glasses. It was 5% low on average and 12% low at worst, and a change between any two was off by 4.4% (root mean square). Between like glasses of one series it did no better than keeping the volume of an atom constant. The error follows the composition, for a reason that is unchecked. Ge–As–Se glasses with at most 25% Ge and at least 60% Se were 6 to 10% too light and GeS₂ 12%, while selenides with 33 to 40% Ge were within 2%, glasses with Ga within about 3%, and tellurides 0 to 5% too light. The number density is the same quantity over the known mean mass, so it has the same errors. No deposited film was compared, and nor was any gap, formation energy or coordination number.", "properties": {"density": {"bar": "met", "least_change_taken_as_resolved": "13%"}, "number density": {"bar": "met", "least_change_taken_as_resolved": "13%"}}}, "density_g_per_cm3": {"mean": 4.291, "standard_error": 0.006}, "atoms_per_nm3": {"mean": 33.784, "standard_error": 0.051}, "mean_coordination": {"mean": 2.662, "standard_error": 0.002}, "formation_energy_ev_per_atom": {"mean": -0.023, "standard_error": 0.007}, "r2scan_gap_ev": {"mean": 0.961, "standard_error": 0.104}, "r2scan_gap_without_tail_states_ev": {"mean": 1.61, "standard_error": 0.057}, "hse06_gap_ev": {"mean": 1.349, "standard_error": 0.121}, "hse06_gap_without_tail_states_ev": {"mean": 2.068, "standard_error": 0.064}, "each_glass_density_g_per_cm3": [4.301, 4.277, 4.284, 4.297, 4.329, 4.311, 4.245, 4.316, 4.264, 4.268, 4.3, 4.253, 4.325, 4.321, 4.281, 4.277], "neighbours": {"As": {"As": {"number": 1.707, "distance_angstrom": 2.514}, "Ge": {"number": 0.102, "distance_angstrom": 2.478}, "Se": {"number": 1.211, "distance_angstrom": 2.427}}, "Ge": {"As": {"number": 0.623, "distance_angstrom": 2.478}, "Ge": {"number": 0.016, "distance_angstrom": 2.409}, "Se": {"number": 3.344, "distance_angstrom": 2.393}}, "Se": {"As": {"number": 1.38, "distance_angstrom": 2.427}, "Ge": {"number": 0.622, "distance_angstrom": 2.393}, "Se": {"number": 0.007, "distance_angstrom": 2.39}}}, "small_cells": {"asked": 6, "relaxed": 6, "with_hse06": 6, "whose_relaxation_ended_early": 0, "with_crystalline_order": 0}, "run_times": ["a learned potential's quench at 0.5 K/ps in LAMMPS, 4 melts to a run, 4 runs (400 atoms): 4,697 to 4,835 s each on 4 vCPUs (Intel Xeon).", "a learned potential's quench of 6 small cells in LAMMPS (81 atoms): 305 s on 4 vCPUs (AMD EPYC).", "r²SCAN-D3 relaxation, 6 runs (78 to 82 atoms): 130 to 487 s each on 16 vCPUs (AMD EPYC, Intel Xeon).", "r²SCAN-D3 single point, 6 runs (78 to 82 atoms): 12 to 22 s each on 16 vCPUs (AMD EPYC, Intel Xeon).", "HSE06 single point, 6 runs (78 to 82 atoms): 40 to 50 s each on 16 vCPUs (AMD EPYC)."]}